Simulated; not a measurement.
{"formula": "Ca4CeN4", "space_group": "C2/m", "property": "Bader charges", "method": {"name": "r²SCAN, with Bader's analysis of the density", "program": "our DFT code", "known_error": "In our tests on over 100 crystals, our DFT code's and VASP's mean charges of an element differed by 0.01 e in the median, and by about 0.3 e at most, in perchlorates, where our DFT code's match a calculation with all the electrons."}, "notes": ["Sites are numbered by element in the order of the structure's list, and are given only where an element's atoms differ by 0.05 e or more.", "A Bader charge is not an oxidation state: in a salt it's usually smaller, and in an alloy it also counts how the atoms share the space.", "Our own script averages the atoms' charges, and gives any maximum of the density on a bond between two like atoms of a non-metal or metalloid to those atoms."], "structure": {"cell": {"a": 11.791, "b": 3.59, "c": 8.854, "beta": 121.24}, "sites": [["Ca", "4i", 0.2046, 0, 0.8184], ["Ca", "4i", 0.3752, 0, 0.6203], ["Ce", "2a", 0, 0, 0], ["N", "4i", 0.2117, 0, 0.2953], ["N", "4i", 0.417, 0, 0.1]], "relaxed_in": "r²SCAN", "starting_structure": "a calculated one from the Alexandria database"}, "values": {"mean_charges_e": {"Ca": 1.4, "Ce": 1.96, "N": -1.89}, "charges_of_unlike_sites_e": {"Ca1": 1.43, "Ca2": 1.36, "N1": -1.95, "N2": -1.83}, "mean_basin_volumes_Å3": {"Ca": 14.9, "Ce": 17.1, "N": 20.9}}, "ground_state": {"method": "r²SCAN", "program": "our DFT code", "energy_above_hull_meV_per_atom": 40, "magnetic_order": "none"}, "notes_on_the_results": {"notes": ["The remaining notes are on the crystal's structure and ground state.", "At its size, the gap in r²SCAN is typically 20 to 40% too narrow, by our tests, and can be under half the real one."]}, "run_times": {"this_property": ["Our DFT code, r²SCAN single point with Bader charges (9 atoms, 240 k-points): 47 s on 4 vCPUs (Intel Xeon)."]}}